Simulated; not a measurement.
{"formula": "Cr3GeN", "space_group": "P-42_1m", "property": "surface energy and work function", "of": {"face": "(1 1 0)", "terminations": ["Cr2Ge2, with Cr at 1.69 Å beneath it as cut", "Cr, with Cr2N2 at 0.29 Å beneath it as cut"]}, "method": {"name": "r²SCAN on a slab", "program": "dft", "known_error": "In our r²SCAN tests on four faces of Fe and Ni, work functions were 0.25 to 1.0 eV too low, and Fe's mean surface energy matched measurement; other magnets' are untested."}, "notes": ["The slab was started in the crystal's magnetic order, and no other was tried at the face.", "The surface stress is rough: in our test on one face of a metal, it went from 0.8 to 1.9 N/m with the mesh and the thickness.", "The moments are sizes, for each element's outermost atoms, however deep those lie. Each is within a sphere whose radius is about 0.4 of its atom's shortest bond, so a change in that bond at the face changes the value by that alone.", "The cut breaks 25.1 Cr–Cr (2.65 to 3.03 Å), 22.0 Cr–Ge (2.58 to 2.80 Å) and 6.3 Cr–N (2.01 Å) bonds per nm², for the two new faces together.", "The slab's two sides differ, so its energy and stress are their means, and any pair of numbers is in the order of the terminations.", "The slab is bare and stoichiometric. A learned potential (PET-OMat) chose its cut and starting positions, from which r²SCAN relaxed it, with its middle held. A reconstruction may have been missed, and no other thickness was tried.", "The remaining notes are on the crystal's structure and ground state.", "A real form can lie above another if it is made at high pressure or temperature. DFT can also misrank two forms, as r²SCAN puts rutile above anatase, and hcp Co above bcc.", "r²SCAN can give a metal moments that are too large, or that the real one lacks, and can choose the wrong order.", "r²SCAN's large moments on Cr made several metals' volumes over 5% too large in our tests.", "r²SCAN puts the magnetic metals Cr, Fe and Co too low in energy beside many of their compounds, so this crystal's energy above the hull may be too high."], "caution": "The crystal's structure or ground state is in some doubt; see the notes after the results.", "structure": {"cell": {"a": 5.583, "c": 4.032}, "sites": [["Cr", "2a", 0, 0, 0], ["Cr", "4e", 0.2135, 0.7135, 0.4344], ["Ge", "2c", 0, 0.5, 0.9504], ["N", "2b", 0, 0, 0.5]], "relaxed_in": "r²SCAN", "starting_structure": "a measured one from the Crystallography Open Database", "slab": {"atoms": 60, "thickness_A": 11.8, "surface_cell": {"a": 7.9, "b": 8.06, "gamma": 90.0}}}, "values": {"mean_surface_energy_J_per_m2": 1.38, "work_function_eV": [4.29, 3.86], "mean_tensile_surface_stress_averaged_over_directions_N_per_m": 2.4, "outer_atoms_move_out_from_slab_middle_A": [{"Cr": 0.02, "Ge": -0.03}, {"Cr": -0.24}], "moment_within_spheres_of_topmost_atoms_μB": [{"Cr": 2.92}, {"Cr": 2.68}], "their_moment_within_spheres_in_the_crystal_μB": [{"Cr": 2.4}, {"Cr": 2.4}]}, "ground_state": {"method": "r²SCAN", "program": "dft", "energy_above_hull_meV_per_atom": 33, "magnetic_order": "antiferromagnetic"}, "notes_on_the_results": {"notes": ["The remaining notes are on the crystal's structure and ground state.", "Its volume ends 8% larger than in the measured structure from which it began, which is beyond the usual error.", "Another structure of this formula, one built by analogy with a form of V₃GeN, in space group Cmcm, lies 17 meV per atom below the crystal."]}, "run_times": {"this_property": ["The learned potential PET-OMat, first guess at the structure, which DFT may not use (20 atoms): 7 s on 4 vCPUs (Intel Xeon).", "The learned potential PET-OMat, screening and relaxations of candidate slabs, 4 runs: from 54 s (at most 96 atoms, 1 face) to 2.8 min (at most 96 atoms, 7 faces) on 16 vCPUs (AMD EPYC), summing to 7.6 min.", "r²SCAN relaxation in a fixed cell, 3 runs (spin-polarised, cell with vacuum): from 88 s (40 atoms, 49 k-points, 8 steps) to 3.9 min (60 atoms, 25 k-points, 7 steps) on 16 vCPUs, summing to 7.0 min.", "r²SCAN single point, 6 runs (spin-polarised): from 38 s (20 atoms, 840 k-points) to 3.8 min (60 atoms, 49 k-points, cell with vacuum) on 16 vCPUs, summing to 11 min.", "Together these used 6.9 vCPU-hours.", "These runs were for 3 cuts of its faces together."]}}